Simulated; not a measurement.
{"formula": "K6VP4", "space_group": "P6_3mc", "property": "Bader charges", "method": {"name": "r²SCAN+rVV10, with Bader's analysis of the density", "program": "our DFT code", "known_error": "In our tests on over 100 crystals, our DFT code's and VASP's mean charges of an element differed by 0.01 e in the median, and by about 0.3 e at most, in perchlorates, where our DFT code's match a calculation with all the electrons."}, "notes": ["Sites are numbered by element in the order of the structure's list, and are given only where an element's atoms differ by 0.05 e or more.", "A Bader charge is not an oxidation state: in a salt it's usually smaller, and in an alloy it also counts how the atoms share the space.", "Our own script averages the atoms' charges, and gives any maximum of the density on a bond between two like atoms of a non-metal or metalloid to those atoms.", "Electrons between the atoms, as in an electride, count as an atom's unless the density has a maximum there.", "The remaining notes are on the crystal's structure and ground state.", "r²SCAN+rVV10 can give a metal moments that are too large, or that the real one lacks, and can choose the wrong order."], "values": {"mean_charges_e": {"K": 0.75, "V": 1.28, "P": -1.45}, "charges_of_unlike_sites_e": {"P1": -1.38, "P2": -1.47}, "mean_basin_volumes_Å3": {"K": 23.4, "V": 11.4, "P": 44.0}}, "structure": {"cell": {"a": 9.959, "c": 7.888}, "sites": [["K", "6c", 0.1445, 0.8555, 0], ["K", "6c", 0.4688, 0.5312, 0.3132], ["V", "2b", "1/3", "2/3", 0.7027], ["P", "2b", "1/3", "2/3", 0.9887], ["P", "6c", 0.2068, 0.7932, 0.6149]], "relaxed_in": "r²SCAN+rVV10", "starting_structure": "a calculated one from the Alexandria database"}, "ground_state": {"method": "r²SCAN+rVV10", "program": "our DFT code", "energy_above_hull_meV_per_atom": 22, "magnetic_order": "ferromagnetic"}, "notes_on_the_results": {"notes": ["The basins leave out 3% of the cell, where the density is under 0.001 electrons per bohr³.", "The remaining notes are on the crystal's structure and ground state.", "The ground state's Fermi level lies about 0.1 eV below a gap of about 0.9 eV, with 2 holes between them for every 22 atoms."]}, "run_times": {"this_property": ["Our DFT code, r²SCAN+rVV10 single point with Bader charges (22 atoms, 252 k-points, spin-polarised): 3.5 min on 16 vCPUs (Intel Xeon)."]}}